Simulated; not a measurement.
{"formula": "CsH2Br3", "space_group": "C2/c", "property": "spin–orbit splittings at the band edges", "method": {"name": "r²SCAN with spin–orbit coupling", "program": "our DFT code", "known_error": "In our tests on 11 semiconductors with no atom heavier than tellurium, r²SCAN's split-off energies were typically 5% under the measured ones (in Carrier and Wei, arXiv:cond-mat/0403409), while its gaps are usually too narrow, and its spin splittings have had only one test against measurement (Sakano et al., arXiv:1205.3005)."}, "notes": ["The bands, and so the gap, were made self-consistent with spin–orbit coupling, with no atom moved.", "The crystal has an inversion, which with time reversal keeps every level twofold, so no band's spins are split.", "The remaining notes are on the crystal's structure and ground state.", "The gap of a halide in r²SCAN+rVV10 is typically 25 to 35% too narrow, by our tests."], "caution": "The crystal's structure or ground state is in some doubt; see the notes after the results.", "values": {"r²SCAN_gap_without_the_coupling_eV": 5.17, "r²SCAN_gap_with_the_coupling_eV": 5.11, "valence_top_at": "Γ", "conduction_bottom_at": "Γ", "valence_spin_splitting_meV": 0, "valence_spin_splitting_coefficient_α_eV_Å": 0, "conduction_spin_splitting_meV": 0, "conduction_spin_splitting_coefficient_α_eV_Å": 0}, "structure": {"cell": {"a": 11.903, "b": 8.458, "c": 7.707, "beta": 122.96}, "sites": [["Cs", "4e", 0, 0.2122, 0.25], ["H", "8f", 0.126, 0.3649, 0.7519], ["Br", "4e", 0, 0.7876, 0.25], ["Br", "8f", 0.2094, 0.4822, 0.7153]], "relaxed_in": "r²SCAN+rVV10", "starting_structure": "a guess, made by putting other elements into another crystal's structure, and relaxing or resizing it with learned potentials"}, "ground_state": {"method": "r²SCAN+rVV10", "program": "our DFT code", "energy_above_hull_meV_per_atom": 0, "magnetic_order": "none"}, "repeats": [{"of": "a study of the band edges with spin–orbit coupling", "report": ["VASP calculated the crystal again in r²SCAN with spin–orbit coupling, self-consistently and with no atom moved. VASP's levels were taken at the k-points of our DFT code's edges. The bands without the coupling are our DFT code's.", "Band gap with the coupling: 5.09 eV, direct, at Γ.", "Without the coupling, neither edge is a threefold level that lies clear of the other bands, so no split-off energy is given.", "The crystal has an inversion, which with time reversal keeps every level twofold, so no band's spins are split."]}], "notes_on_the_results": {"notes": ["Without the coupling, neither edge is a threefold level that lies clear of the other bands, so no split-off energy is given.", "The remaining notes are on the crystal's structure and ground state.", "The crystal's relaxation moved far from the starting structure."]}, "run_times": {"this_property": ["Our DFT code, r²SCAN single point, 2 runs (12 atoms): 6 s (36 k-points) and 13 s (5×5×5 k-mesh) on 4 vCPUs.", "Our DFT code, r²SCAN single point with band energies (12 atoms, 36 k-points, bands at 75 k-points): 6 s on 16 vCPUs (AMD EPYC).", "Our DFT code, r²SCAN single point with band energies (12 atoms, 36 k-points, bands at 5 k-points): 6 s on 4 vCPUs (Intel Xeon).", "Our DFT code, r²SCAN+SOC single point with band energies (12 atoms, 36 k-points, with a search for the band edges over many further k-points): 10 s on 16 vCPUs (AMD EPYC).", "Together these used 5.9 vCPU-minutes."]}}